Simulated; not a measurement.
{"formula": "Lu3Mn3Ga2Si", "space_group": "P-62m", "property": "relaxed structure and formation energy", "method": {"name": "r²SCAN", "program": "dft", "known_error": "On magnetic metals in our tests, it missed measured formation enthalpies by 0.08 eV per atom and volumes by 2% on average. Its competing phases and elements may have used one too. Put on one zero, their energies agreed within 0.13 meV per atom in nine of ten, but about one magnetic run in fifty ended in another state."}, "notes": ["The hull is built from a list of measured and predicted phases of these elements, in the same method. Most of those were relaxed by a learned potential and then loosely by DFT, which in a few left the potential's cell as it was.", "In our tests the cohesive energies of 22 transition metals missed by 0.4 eV per atom on average, and a compound carries its elements' errors in proportion.", "The states at the Fermi level are averaged over about 0.1 eV.", "Our list of phases has no other structure of this formula, so none was compared.", "r²SCAN can give a metal moments that are too large, or that the real one lacks, and can choose the wrong order.", "r²SCAN's large moments on Mn made several metals' volumes over 5% too large in our tests."], "caution": "Some of these results are doubtful; see the notes after them.", "structure": {"cell": {"a": 6.936, "c": 4.05}, "sites": [["Lu", "3f", 0.4168, 0, 0], ["Mn", "3g", 0.7682, 0, 0.5], ["Ga", "2d", "1/3", "2/3", 0.5], ["Si", "1a", 0, 0, 0]], "relaxed_in": "r²SCAN", "before_relaxation": {"source": "a measured one from the Crystallography Open Database", "space_group": "P-62m", "cell": {"a": 6.838, "c": 4.173}, "sites": [["Lu", "3f", 0.434, 0, 0], ["Mn", "3g", 0.751, 0, 0.5], ["Ga", "2d", "1/3", "2/3", 0.5], ["Si", "1a", 0, 0, 0]]}}, "values": {"formation_energy_eV_per_atom": -0.535, "energy_above_hull_meV_per_atom": 14, "cohesive_energy_eV_per_atom": 4.2, "band_gap_eV": 0.0, "states_at_fermi_level_per_eV_per_atom": 0.42, "unenhanced_sommerfeld_coefficient_mJ_per_K2_per_mol_of_atoms": 0.99, "density_g_per_cm3": 8.44, "volume_Å3_per_atom": 18.75, "magnetic_order": "antiferromagnetic", "kind_of_order_is_decided_in_this_method": true, "net_moment_μB_per_formula_unit": 0.0, "dimensions_of_bonding": 3, "is_polar": false, "nearest_neighbours_Å": {"Mn–Si": 2.59, "Mn–Ga": 2.73, "Lu–Si": 2.89}, "neighbours": {"Lu": "1 Si at 2.89 Å, 4 Ga at 2.91 Å, 6 Mn (2 at 3.17 and 4 at 3.22 Å) and 4 Lu at 3.61 Å", "Mn": "2 Si at 2.59 Å, 2 Ga at 2.73 Å, 2 Mn at 2.78 Å and 6 Lu (2 at 3.17 and 4 at 3.22 Å)", "Ga": "3 Mn at 2.73 Å and 6 Lu at 2.91 Å", "Si": "6 Mn at 2.59 Å and 3 Lu at 2.89 Å"}, "lowest_mixture_of_other_formulas": [{"formula": "LuMnGa", "space_group": "P-62m", "share_of_atoms": 0.667, "formation_energy_eV_per_atom": -0.496, "structure_is_from": "our own calculations"}, {"formula": "LuMnSi", "space_group": "Pnma", "share_of_atoms": 0.333, "formation_energy_eV_per_atom": -0.656, "structure_is_from": "the Materials Project"}], "energy_above_that_mixture_meV_per_atom": 14}, "measured": ["Measured at an unlisted temperature: a = 6.838 Å and c = 4.173 Å (Journal of Alloys and Compounds 363, L1, 2004; COD 1532931). The relaxed volume is 0.1% smaller. In the measured cell, the relaxed fractional coordinates put every atom within 0.12 Å of its measured place. One Mn atom's 2 nearest Mn in the measured crystal lie at a mean of 2.95 Å, and in the relaxed one the same atoms lie at a mean of 2.78 Å. One Mn atom's 2 nearest Lu in the measured crystal lie at a mean of 3.01 Å, and in the relaxed one the same atoms lie at a mean of 3.17 Å. Either the calculation or the measurement may be at fault, since published coordinates are often much less sure than the cell.", "Measured: volume 18.78 Å³/atom (diffraction)."], "notes_on_the_results": {"notes": ["DFT reaches this structure both by itself and after a learned potential has taken the relaxation's first steps. No distortion of lower symmetry was looked for, except any that an order of spins or orbitals brings, so the crystal may be unstable against one.", "The formation energy is relative to hcp Lu (ferromagnetic in r²SCAN, unlike the real metal; the moments lower it by about 25 meV per atom), antiferromagnetic δ-Mn (lower in r²SCAN than its usual form), α-Ga and diamond Si.", "The relaxed crystal is itself among the listed phases, one from the Materials Project, and the Materials Project or the COD lists a sample in its space group.", "A non-collinear magnetic order, of which none was calculated, is likely to be lower.", "In its magnetic order, a distortion strains the crystal by up to 0.4% and shifts atoms by up to 0.03 Å, which is averaged out in the structure that is given."]}, "run_times": {"relaxation_and_ground_state": ["r²SCAN single point, 4 runs (9 atoms, spin-polarised): from 25 s (96 k-points) to 55 s (637 k-points) on 4 vCPUs (AMD EPYC), summing to 2.2 min.", "r²SCAN single point, 10 runs (spin-polarised): from 16 s (9 atoms, 360 k-points, light settings) to 54 s (18 atoms, 252 k-points) on 16 vCPUs (AMD EPYC), summing to 4.7 min.", "r²SCAN relaxation, 4 runs (spin-polarised): from 29 s (9 atoms, 270 k-points, 7 steps) to 1.9 min (18 atoms, 112 k-points, 7 steps) on 16 vCPUs (AMD EPYC), summing to 3.5 min.", "r²SCAN relaxation, 2 runs (9 atoms, 112 k-points, spin-polarised): 24 s (2 steps) and 40 s (6 steps) on 4 vCPUs (AMD EPYC).", "r²SCAN single point with band energies (18 atoms, 252 k-points, bands at 207 k-points, spin-polarised): 2.4 min on 16 vCPUs (AMD EPYC).", "Together these used 3.0 vCPU-hours."]}}